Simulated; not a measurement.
{"formula": "RbPuCl6", "space_group": "P-31c", "property": "orbital make-up of the electronic states", "method": {"name": "r²SCAN+U (U = 1 eV on Pu), with Löwdin's projections of the states", "program": "dft", "known_error": "We haven't tested it with a U on an f shell, and without a U another choice of orbitals often changes a share by 10 to 60% of itself, and typically moves a centre by 0.1 eV, or by 0.3 for an early metal's d and 0.7 for a metal's p."}, "notes": ["The DFT code projects the states on free atoms' orbitals, made orthogonal by Löwdin's method, and our own script averages over energy, so counts and shares are approximate.", "A shell's centre is the mean energy of the middle 80% of its filled states, over all its element's atoms, and its marks are the means around their 10% and 90% points. Its count includes its share of the bonds, so a formally empty shell has one too.", "Energies are from the valence-band top, and states are counted down to −12 eV, or −17 for Rb 4p, Pu 6d and Cl 3p. A shell may have gaps between its marks, so its centre is a mean and needn't be a level. Weight in a distant band can pull a mark far out, and the centre too.", "The U lowers the filled states of the shell that it acts on and raises the empty ones, so these figures depend on its size.", "In reality the 5f states of Pu are much changed by spin–orbit coupling and by correlation, which are left out, so their figures are only a rough guide.", "The shares of the highest filled and the lowest empty state are means over any states that are degenerate with them. Those within 0.3 eV can differ, since a flatter band nearby can outweigh that state.", "The rest of the states lies in shells that aren't named, such as most elements' outer s, or in no orbital, as between the atoms. Most metals' empty p shells aren't projected on, so their neighbours' counts and shares take in part of that weight.", "The d shell of Pu is wide enough to take in part of the neighbours' states, so its weight in the filled states can be too high.", "These states are calculated without spin–orbit coupling, which would split Rb 4p.", "The remaining notes are on the crystal's structure and ground state.", "r²SCAN+U can choose the wrong magnetic order, or give one to a crystal that really has none."], "caution": "The crystal's structure or ground state is in some doubt; see the notes after the results.", "structure": {"cell": {"a": 6.961, "c": 12.951}, "sites": [["Rb", "2c", "1/3", "2/3", 0.25], ["Pu", "2b", 0, 0, 0], ["Cl", "12i", 0.0732, 0.3258, 0.6119]], "relaxed_in": "r²SCAN+U (U = 1 eV on Pu)", "starting_structure": "a calculated one from the Alexandria database"}, "values": {"filled_shells": {"Rb 4p": {"electrons_per_atom": 6.0, "centre_eV": -8.49, "lower_mark_eV": -8.5, "upper_mark_eV": -8.5}, "Pu 6d": {"electrons_per_atom": 2.4, "centre_eV": null, "lower_mark_eV": null, "upper_mark_eV": -1.5}, "Pu 5f": {"electrons_per_atom": 4.8, "centre_eV": -1.57, "lower_mark_eV": -2.1, "upper_mark_eV": -0.4}, "Cl 3p": {"electrons_per_atom": 5.3, "centre_eV": -1.12, "lower_mark_eV": -2.3, "upper_mark_eV": -0.1}}, "shares_within_0.3_eV_of_the_valence_band_top_percent": {"Cl 3p": 93, "Pu 5f": 6, "the rest": 1}, "shares_within_0.3_eV_of_the_conduction_band_bottom_percent": {"Pu 5f": 70, "Cl 3p": 28, "the rest": 2}, "shares_of_the_highest_filled_state_percent": {"Cl 3p": 97, "Pu 5f": 2, "the rest": 1}, "shares_of_the_lowest_empty_state_percent": {"Pu 5f": 64, "Cl 3p": 33, "the rest": 3}}, "ground_state": {"method": "r²SCAN+U", "program": "dft", "energy_above_hull_meV_per_atom": 60, "magnetic_order": "antiferromagnetic"}, "notes_on_the_results": {"notes": ["Part of Pu 6d lies far down, among the s bands, which pull its lower mark down to −13.5 eV, and can pull its centre too, which comes out at −4.65 eV, so neither is given as a value.", "The highest energy at which Rb 4p holds most of the states is −8.47 eV, and the next band begins 5.80 eV above that.", "The remaining notes are on the crystal's structure and ground state.", "The ground state's moments on plutonium are the spins alone, without the orbital moments that spin–orbit coupling brings. The real moments on plutonium, and their order, may be quite different, or they may vanish.", "The electrons with a U may settle in several states, and this is the lowest that a search found in this cell."]}, "run_times": {"this_property": ["r²SCAN+U single point with density of states (32 atoms, 36 k-points, 200-point k-mesh for the density of states, spin-polarised): 4.0 min on 16 vCPUs (Intel Xeon)."]}}